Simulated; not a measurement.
{"formula": "Y3IrAu2In3", "space_group": "P-62m", "property": "Bader charges", "method": {"name": "r²SCAN, with Bader's analysis of the density", "program": "our DFT code", "known_error": "In our tests on over 100 crystals, our DFT code's and VASP's mean charges of an element differed by 0.01 e in the median, and by about 0.3 e at most, in perchlorates, where our DFT code's match a calculation with all the electrons."}, "notes": ["A Bader charge is not an oxidation state: in a salt it's usually smaller, and in an alloy it also counts how the atoms share the space.", "Our own script averages the atoms' charges, and gives any maximum of the density on a bond between two like atoms of a non-metal or metalloid to those atoms.", "Electrons between the atoms, as in an electride, count as an atom's unless the density has a maximum there.", "The values leave out spin–orbit coupling."], "values": {"mean_charges_e": {"Y": 1.74, "Ir": -1.71, "Au": -1.8, "In": 0.03}, "mean_basin_volumes_Å3": {"Y": 15.8, "Ir": 25.9, "Au": 30.4, "In": 22.2}}, "structure": {"cell": {"a": 7.668, "c": 3.944}, "sites": [["Y", "3f", 0.3961, 0, 0], ["Ir", "1a", 0, 0, 0], ["Au", "2d", "1/3", "2/3", 0.5], ["In", "3g", 0.7456, 0, 0.5]], "relaxed_in": "r²SCAN", "starting_structure": "a calculated one from the Open Quantum Materials Database"}, "ground_state": {"method": "r²SCAN", "program": "our DFT code", "energy_above_hull_meV_per_atom": 0, "magnetic_order": "none"}, "run_times": {"this_property": ["Our DFT code, r²SCAN single point with Bader charges (9 atoms, 637 k-points): 38 s on 4 vCPUs (AMD EPYC)."]}}